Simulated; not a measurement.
{"formula": "CoHfF6", "space_group": "C2/m", "property": "Bader charges", "method": {"name": "r²SCAN+U+rVV10 (U = 2.3 eV on Co), with Bader's analysis of the density", "program": "our DFT code", "known_error": "In our tests on over 100 crystals, our DFT code's and VASP's mean charges of an element differed by 0.01 e in the median, and by about 0.3 e at most, in perchlorates, where our DFT code's match a calculation with all the electrons."}, "notes": ["A Bader charge is not an oxidation state: in a salt it's usually smaller, and in an alloy it also counts how the atoms share the space.", "Our own script averages the atoms' charges, and gives any maximum of the density on a bond between two like atoms of a non-metal or metalloid to those atoms.", "The values leave out spin–orbit coupling.", "The remaining notes are on the crystal's structure and ground state.", "In our tests on five chlorides and bromides, the gap in r²SCAN with a U was up to 1.5 eV too narrow. We have tested no fluoride, whose gap may be several eV too narrow.", "r²SCAN+U+rVV10 can choose the wrong magnetic order, or give one to a crystal that really has none."], "values": {"mean_charges_e": {"Co": 1.58, "Hf": 2.93, "F": -0.75}, "mean_basin_volumes_Å3": {"Co": 9.4, "Hf": 9.8, "F": 14.2}}, "structure": {"cell": {"a": 5.103, "b": 8.205, "c": 5.103, "beta": 102.79}, "sites": [["Co", "2a", 0, 0, 0], ["Hf", "2d", 0, 0.5, 0.5], ["F", "4i", 0.254, 0, 0.7545], ["F", "8j", 0.2464, 0.3435, 0.7401]], "relaxed_in": "r²SCAN+U+rVV10 (U = 2.3 eV on Co)", "starting_structure": "a calculated one from the Alexandria database"}, "ground_state": {"method": "r²SCAN+U+rVV10", "program": "our DFT code", "energy_above_hull_meV_per_atom": 100, "magnetic_order": "antiferromagnetic"}, "notes_on_the_results": {"notes": ["The remaining notes are on the crystal's structure and ground state.", "Another structure of this formula, one built by analogy with a form of CoZrF₆, in space group R-3, lies 64 meV per atom below the crystal."]}, "run_times": {"this_property": ["Our DFT code, r²SCAN+U+rVV10 single point with Bader charges (16 atoms, 189 k-points, spin-polarised): 13 s on 16 vCPUs (AMD EPYC)."]}}